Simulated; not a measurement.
{"formula": "MgGaMoO4", "space_group": "Imma", "property": "orbital make-up of the electronic states", "method": {"name": "r²SCAN+U (U = 2.7 eV on Mo), with Löwdin's projections of the states", "program": "our DFT code", "known_error": "In our tests on eleven compounds of Cr to Ni, VASP's U, which acts on other orbitals than our DFT code's, gave the d states 1 to 9 points more of the valence edge, in one made the lowest empty state another band's, and moved the d states' centre up by up to 0.4 eV and the anion's p down by up to 0.6 in the five where those were compared, while another choice of orbitals often changes a share by 10 to 60% of itself."}, "notes": ["Our DFT code projects the states on free atoms' orbitals, made orthogonal by Löwdin's method, and our own script averages over energy, so counts and shares are approximate.", "A shell's centre is the mean energy of the middle 80% of its filled states, over all its element's atoms, and its marks are the means around their 10% and 90% points. Its count includes its share of the bonds, so a formally empty shell has one too.", "What a shell has below the lowest energy that is counted, as in the 2s bands of N, O and F, is left out, so its count can be short.", "Energies are from the valence-band top, and states are counted down to −12 eV, or −17 for Ga 4s. A shell may have gaps between its marks, so its centre is a mean and needn't be a level. Weight in a distant band can pull a mark far out, and the centre too.", "The U lowers the filled states of the shell that it acts on and raises the empty ones, so these figures depend on its size.", "The shares of the highest filled and the lowest empty state are means over any states that are degenerate with them. Those within 0.3 eV can differ, since a flatter band nearby can outweigh that state.", "The remaining notes are on the crystal's structure and ground state.", "The gap in r²SCAN+U may be too narrow, but a U on Mo or W can also open a gap in a crystal that is really a metal.", "r²SCAN+U can choose the wrong magnetic order, or give one to a crystal that really has none."], "caution": "Some of these results are doubtful; see the notes after them.", "structure": {"cell": {"a": 5.904, "b": 6.056, "c": 8.593}, "sites": [["Mg", "4a", 0, 0, 0], ["Ga", "4e", 0, 0.25, 0.62], ["Mo", "4c", 0.25, 0.25, 0.25], ["O", "8h", 0, 0.004, 0.7541], ["O", "8i", 0.2413, 0.25, 0.0038]], "relaxed_in": "r²SCAN+U (U = 2.7 eV on Mo)", "starting_structure": "a calculated one from the Alexandria database"}, "values": {"filled_shells": {"Ga 4s": {"electrons_per_atom": 0.5, "centre_eV": -6.96, "lower_mark_eV": -7.7, "upper_mark_eV": -3.7}, "Ga 4p": {"electrons_per_atom": 0.8, "centre_eV": -4.97, "lower_mark_eV": -6.3, "upper_mark_eV": -2.6}, "Mo 4d": {"electrons_per_atom": 4.1, "centre_eV": -2.83, "lower_mark_eV": -6.3, "upper_mark_eV": -0.2}, "O 2p": {"electrons_per_atom": 5.1, "centre_eV": -3.82, "lower_mark_eV": -6.2, "upper_mark_eV": -2.0}}, "shares_within_0.3_eV_of_the_valence_band_top_percent": {"Mo 4d": 58, "O 2p": 38, "Ga 4p": 1, "the rest": 3}, "shares_within_0.3_eV_of_the_conduction_band_bottom_percent": {"Ga 4s": 23, "Mo 4d": 14, "O 2p": 9, "Ga 4p": 1, "the rest": 52}, "shares_of_the_highest_filled_state_percent": {"Mo 4d": 56, "O 2p": 42, "the rest": 2}, "shares_of_the_lowest_empty_state_percent": {"Ga 4s": 22, "Mo 4d": 12, "O 2p": 6, "the rest": 59}}, "ground_state": {"method": "r²SCAN+U", "program": "our DFT code", "energy_above_hull_meV_per_atom": 0, "magnetic_order": "antiferromagnetic"}, "notes_on_the_results": {"notes": ["The rest of the states lies in shells that aren't named, such as most elements' outer s, or in no orbital, as between the atoms. At the conduction-band bottom it is so large that the named shells are a poor description. Most metals' empty p shells aren't projected on, so their neighbours' counts and shares take in part of that weight.", "The remaining notes are on the crystal's structure and ground state.", "A U works against bonds between atoms of Mo or W, and favours moments in their place. In this crystal, atoms of Mo or W have moments, and their polyhedra share edges or faces. Not all such neighbours really bond. But if these do, their moments, their couplings and the gap may be false, and a form with shorter bonds may be more stable. An oxide may also seem much more stable than it is: of 36 with such moments, the U lowered the energy above the hull in 28, and by over 100 meV per atom in 11."]}, "run_times": {"this_property": ["Our DFT code, r²SCAN+U single point with density of states (28 atoms, 5×5×5 k-mesh, 12×12×12 k-mesh for the density of states, spin-polarised): 3.9 min on 16 vCPUs (AMD EPYC)."]}}